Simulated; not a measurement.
{"formula": "Tl2SrPuS4", "space_group": "P2/m", "property": "magnetic ordering temperature, exchange couplings and magnons", "method": {"name": "r²SCAN+rVV10 fit to collinear orders' energies, with a classical Monte Carlo", "program": "The DFT code and UppASD 6.0.2", "known_error": "Our tests had too few crystals with such spins to give its error."}, "notes": ["These values belong to the calculated collinear order, which may well not be the real one, and another order would have others.", "The couplings are from the energies of collinear orders, with the relaxed crystal held. 16 runs were made, in cells of up to 32 atoms. The k-meshes have 24 to 48 points.", "The Curie–Weiss temperature is much rougher than an ordering temperature, and can have the wrong sign where couplings compete.", "With the same couplings, quantum spins S would have mean-field and Curie–Weiss temperatures (S + 1)/S times as large as these classical ones.", "The remaining notes are on the crystal's structure and ground state.", "A partly filled 5f shell has several states in r²SCAN, and a calculation can end in one that is up to 0.1 eV per atom above the lowest, with another gap and another ranking of the magnetic orders.", "r²SCAN puts the filled 5f levels of plutonium too high and the empty ones too low, so the real gap may be much wider than r²SCAN's.", "r²SCAN+rVV10 can choose the wrong magnetic order, or give one to a crystal that really has none."], "caution": "Some of these results are doubtful; see the notes after them.", "values": {"neel_temperature_K": null}, "structure": {"cell": {"a": 7.191, "b": 4.154, "c": 7.72, "beta": 108.13}, "sites": [["Tl", "1a", 0, 0, 0], ["Tl", "1e", 0.5, 0.5, 0], ["Sr", "1f", 0, 0.5, 0.5], ["Pu", "1g", 0.5, 0, 0.5], ["S", "2m", 0.2661, 0, 0.7076], ["S", "2n", 0.2868, 0.5, 0.2973]], "relaxed_in": "r²SCAN+rVV10", "starting_structure": "a calculated one from the Alexandria database"}, "ground_state": {"method": "r²SCAN+rVV10", "program": "dft", "energy_above_hull_meV_per_atom": 37, "magnetic_order": "antiferromagnetic"}, "notes_on_the_results": {"notes": ["The fit is too poor for any of the figures below to be given as a value. Such a misfit comes from couplings of more than two spins, from orbitals that are filled differently in different orders, or from longer couplings than could be fitted.", "They are fitted to E = −Σ J e·e over pairs of unit vectors, so a positive J favours parallel spins. There are 5 couplings, out to 8.3 Å, which take in those of longer bonds. Of the couplings, 4 are too small to tell from none, and taken as none. The fit misses the energies by 0.79 meV per spin, where those energies span 3.7 meV per spin. The spins are Pu 4.0 μB, by the orders' net moments. Spin–orbit coupling is left out, and the functional describes the f moments of Pu badly, so what follows may be far from the truth.", "The chief couplings in meV, each with the first atom's number of such neighbours and how their spins lie: Pu–Pu −1.28 (2 at 4.15 Å, opposed).", "All of one atom's couplings add up to: Pu +2.56 meV. In such a sum each counts as positive where it favours this order. In the model, parallel spins lie 2.6 meV per spin above this order, with the structure held.", "In the model this order is stable against every small turn, so no spiral, canting or other order lies lower.", "In a classical Monte Carlo (UppASD) it orders at 0.32 K, against 9.9 K in mean field. Its couplings of over a twentieth of the strongest join the spins only into chains. The Monte Carlo's figure then rests on what little holds the order together, and on the shape of the sample that was simulated, so it isn't given as a value. Whether and where the real crystal orders would also depend on quantum fluctuations and on the anisotropy, which is left out. The Curie–Weiss temperature is −9.9 K for these classical spins.", "Magnons, by UppASD's linear spin-wave theory without anisotropy: their band is 1.3 meV wide, and long waves travel at 0.81 km/s in the fastest direction. The long waves' speed in the slowest direction couldn't be settled.", "The remaining notes are on the crystal's structure and ground state.", "The ground state's moments on plutonium are the spins alone, without the orbital moments that spin–orbit coupling brings. The real moments on plutonium, and their order, may be quite different, or they may vanish."]}, "run_times": {"this_property": ["r²SCAN+rVV10 single point, 16 runs (spin-polarised): from 37 s to 3.8 min (both of those: 16 atoms, 48 k-points) on 16 vCPUs, summing to 25 min.", "UppASD, classical Heisenberg Monte Carlo temperature scan with the model's ground state and spin waves (2 spins and 2 couplings per cell, supercells of some thousands of spins): 22 s on 16 vCPUs (Intel Xeon).", "Together these used 6.7 vCPU-hours."]}}